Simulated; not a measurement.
{"subject": "Diffusion of one Ga adatom on Ag(100)", "series": ["Adatoms on Ag(100), in which the adatom changes", "Ga adatoms on metals' fcc (100) faces, in which the substrate's metal changes"], "substrate": "The cell has Ag₈₀ and one adatom, in 11.53 × 11.53 Å at 90°, and is 23.7 Å high. It was cut from the fcc crystal (a = 4.077 Å in r²SCAN+rVV10), with close-packed rows along x, and its lowest 32 atoms are held. The clean slab was relaxed in each semilocal method, also from one random shake, which found nothing lower by over 0.02 eV. No other reconstruction was tried, whatever the real face does.", "method": {"r²SCAN+rVV10": "Plane-wave PAW in the DFT code, with a cutoff of 450 eV (the middle of a smooth one), 3 × 3 k-points centred on Γ, Gaussian smearing of 0.15 eV extrapolated to zero, and a dipole correction. Sites and saddles were run without spin, unless a test of each found a lower magnetic state. Each site and saddle is converged to 0.03 eV/Å on DFT's own forces, and each saddle's DFT curvature along its path is negative or nearly zero, unless a doubt says otherwise. Forces had an SCF tolerance of 1e-6 eV an atom, which is looser than the default. Each energy had the default, and the program's search for lower electronic states.", "PBEsol": "Converged in the same way at its own lattice constant (-0.6%), with a cutoff of 420 eV. Its points began at r²SCAN+rVV10's, and it had no search of its own for other sites or paths.", "RPBE": "Converged in the same way at its own lattice constant (+3.3%), with a cutoff of 420 eV. Its points began at r²SCAN+rVV10's, and it had no search of its own for other sites or paths.", "search": "The learned potential PET-MAD-S v1.6.0, corrected to this case's 16 r²SCAN+rVV10 points, proposed the structures. From 4 unlike places it found 1 site and traced 1 path between sites, and 2 exchanges with one surface atom, of which DFT followed the lowest if it came within about 0.6 eV of the hops. Every energy here is DFT's, but which sites a saddle joins, and the stability of each point in other directions, rest on that corrected potential.", "left_out": "The energies have no zero-point or thermal part, and no spin–orbit coupling. The cell is neutral, and the surface has no defects but those named."}, "known_errors": ["Against 87 measured barriers on flat faces, mostly of metals, r²SCAN+rVV10's median error is 26% (0.08 eV), more often too high than too low, which misses our mark of 20%. Between cases that share an adatom or a substrate and differ by over 0.1 eV, it has the right order in 169 of 186 pairs, with a mean error of 47% of the mean difference. The measurements have errors too, and those of different laboratories sometimes differ severalfold. On the 67 that all three have, the median errors are 25% in r²SCAN+rVV10, 26% in PBEsol and 19% in RPBE.", "Against 26 measured adsorption energies of metal atoms, nearly all on metals, r²SCAN+rVV10's median error is 26% (0.53 eV; always guessing the measured median gives 15%), and it binds too strongly in 21. That misses our mark of 10%.", "A harder search from other starts, begun on another potential, was made for 24 random cases of this sort. It changed none of 31 barriers by over 0.03 eV, and 2 more had a value in only one of the searches. Rearranged structures are only met by chance, and it met one over 0.1 eV below the usual search's lowest in 1 of those cases. In one its lowest site was 1.6 eV (20%) higher.", "In 15 random cases on flat metals, two more layers with a finer k-mesh and more vacuum changed barriers by a mean of 0.01 eV (2% of their mean size) and at most 0.03 eV, and adsorption energies by a mean of 0.04 eV (1% or less of their mean size) and at most 0.14 eV. In 1 case the larger cell gave no barrier. In one more the two cells' lowest sites were unlike structures, 2.8 eV apart.", "In 11 random cases on flat metals, a wider cell changed barriers by a mean of 0.01 eV (3% of their mean size) and at most 0.07 eV, and adsorption energies by a mean of 0.04 eV (1% of their mean size) and at most 0.11 eV. In one more the two cells' lowest sites were unlike structures, 1.1 eV apart."], "meanings": "An adsorption energy is from the clean slab and the free atom, and is negative where the atom binds. A barrier for hopping is the highest saddle on the lowest route that was found from the adatom's lowest site to a copy of it, less that site's energy. A structure counts as rearranged, and not as a site, if an atom of the slab has left its place, or if the adatom lies over 2 Å below where it would touch the slab from above (by covalent radii). In an exchange the adatom takes a surface atom's place, and that atom becomes the adatom. Its barrier also counts from the lowest site.", "energies_eV": {"barrier for hopping, in the easiest direction": {"r²SCAN+rVV10": 0.467, "PBEsol": 0.488, "RPBE": 0.331}, "barrier for exchange with a surface atom": {"r²SCAN+rVV10": 0.54, "PBEsol": 0.567, "RPBE": 0.344}, "adsorption energy": {"r²SCAN+rVV10": -2.925, "PBEsol": -3.082, "RPBE": -2.183}}, "agreement_between_methods": ["The barrier for hopping spans 0.157 eV among these 3 methods, or 37% of their mean size.", "The adsorption energy spans 0.899 eV among these 3 methods, or 33% of their mean size.", "Of the easiest hop and exchange, the easiest hop is lower in r²SCAN+rVV10 and PBEsol, while the two lie within 0.02 eV in RPBE.", "They agree on the sign of each energy that more than one of them gives."], "rates_per_second": {"about": "At 25, 100, 250 and 400 °C, for crossing one copy of that saddle from the site that its barrier counts from, by transition-state theory with no tunnelling or recrossing. Every method takes r²SCAN+rVV10's prefactors, which treat the adatom alone, on a held slab, as a quantum harmonic oscillator. The prefactors haven't been checked against measurements, and an error of 0.1 eV in a barrier changes a rate 49-fold at 25 °C and 5.6-fold at 400 °C.", "hopping, in the easiest direction": {"prefactor": "3.8e12, 3.8e12, 3.8e12, 3.8e12 (from vibrations of 3.4, 3.4 and 3.6 THz at the site, and 2.7 and 4.0 THz across the saddle)", "r²SCAN+rVV10": "4.9e4, 1.9e6, 1.2e8, 1.2e9", "PBEsol": "2.2e4, 9.8e5, 7.5e7, 8.4e8", "RPBE": "9.7e6, 1.3e8, 2.5e9, 1.3e10", "fastest_over_slowest": "4.5e2, 1.3e2, 33, 15"}, "exchange with a surface atom": {"prefactor": "3.8e12, 3.8e12, 3.8e12, 3.8e12 (assumed to be that for hopping in the easiest direction, so these rates may be tenfold off or more)", "r²SCAN+rVV10": "2.8e3, 1.9e5, 2.4e7, 3.4e8", "PBEsol": "1.0e3, 8.4e4, 1.3e7, 2.2e8", "RPBE": "5.9e6, 8.6e7, 1.8e9, 1.0e10", "fastest_over_slowest": "5.9e3, 1.0e3, 1.4e2, 47"}}, "routes_in_r²SCAN+rVV10": {"barrier for hopping, in the easiest direction": "Routes of this height span the whole plane. On the corrected potential one of them has 1 move, of 2.9 Å, and advances by (2.9, 0.0) Å.", "barrier for exchange with a surface atom": "On the corrected potential the Ag atom that is pushed out ends 3.8 Å from where the adatom was."}, "sites_and_saddles_in_r²SCAN+rVV10": {"lowest site": {"place": "a fourfold hollow", "nearest_neighbours_A": "4 Ag at 2.60", "height_over_the_clean_slab's_outermost_atom_A": 1.55, "most_displaced_atom_of_the_slab": "Ag, by 0.09 Å", "adatom's_Bader_charge_e": 0.28, "adatom's_Hirshfeld_moment_muB": 0.0, "change_in_the_work_function_eV": 0.05, "atoms_around_the_adatom_A": "Ga 0.00 0.00 0.00; Ag -1.49 1.50 -1.51; Ag -1.49 -1.49 -1.52; Ag 1.50 1.50 -1.51; Ag 1.50 -1.50 -1.51; Ag 0.00 0.00 -3.56"}, "saddle of the hop": {"energy_over_the_lowest_site_eV": 0.467, "place": "a bridge", "nearest_neighbours_A": "2 Ag at 2.54", "height_over_the_clean_slab's_outermost_atom_A": 2.01, "most_displaced_atom_of_the_slab": "Ag, by 0.08 Å", "adatom's_Bader_charge_e": 0.32, "adatom's_Hirshfeld_moment_muB": 0.0, "change_in_the_work_function_eV": -0.07, "adatom's_rough_share_of_the_motion_along_the_path": 0.96, "atoms_around_the_adatom_A": "Ga 0.00 0.00 0.00; Ag -1.51 0.00 -2.04; Ag 1.52 0.00 -2.04; Ag 1.44 -2.86 -1.99; Ag -1.44 -2.86 -1.99; Ag -1.44 2.86 -1.99; Ag 1.44 2.86 -1.99"}, "saddle of the exchange": {"energy_over_the_lowest_site_eV": 0.54, "nearest_neighbours_A": "1 Ag at 2.49, 2 Ag at 2.52, 2 Ag at 2.87", "height_over_the_clean_slab's_outermost_atom_A": 0.79, "most_displaced_atom_of_the_slab": "Ag, by 1.72 Å, with its neighbours 1 Ga at 2.49, 2 Ag at 2.65, 1 Ag at 2.92, 1 Ag at 3.13 Å", "adatom's_Bader_charge_e": 0.33, "adatom's_Hirshfeld_moment_muB": 0.0, "change_in_the_work_function_eV": 0.02, "adatom's_rough_share_of_the_motion_along_the_path": 0.64, "atoms_around_the_adatom_A": "Ga 0.00 0.00 0.00; Ag -1.74 -1.74 0.38; Ag 2.18 -0.98 -0.78; Ag -0.98 2.18 -0.78; Ag 1.96 1.96 -0.76; Ag 0.54 0.54 -2.77; Ag 0.62 -2.29 -2.77; Ag -2.30 0.62 -2.77; Ag -0.71 -3.87 -0.82; Ag -3.87 -0.71 -0.82; Ag -2.21 -2.21 -2.68"}, "end of the exchange": {"nearest_neighbours_A": "1 Ag at 2.57, 1 Ag at 2.72, 2 Ag at 2.75, 2 Ag at 2.79, 1 Ag at 2.89, 1 Ag at 3.05, 1 Ag at 3.06", "height_over_the_clean_slab's_outermost_atom_A": -0.09, "most_displaced_atom_of_the_slab": "Ag, by 2.41 Å, with its neighbours 1 Ga at 2.57, 2 Ag at 2.71, 1 Ag at 2.82 Å", "place": "in the place of the atom that it pushed out", "adatom's_Bader_charge_e": 0.27, "adatom's_Hirshfeld_moment_muB": 0.0, "change_in_the_work_function_eV": -0.1, "atoms_around_the_adatom_A": "Ga 0.00 0.00 0.00; Ag -1.34 -1.34 1.74; Ag 1.35 1.35 -1.94; Ag -0.09 2.75 0.09; Ag 2.75 -0.09 0.09; Ag -1.54 1.33 -1.91; Ag 1.33 -1.54 -1.91; Ag -1.53 -1.53 -1.91; Ag -3.05 -0.03 0.09; Ag -0.03 -3.05 0.09; Ag -0.09 -0.10 -3.96; Ag 2.80 2.80 0.09; Ag -2.98 2.82 0.09; Ag 2.82 -2.98 0.09"}}, "clean_surface": {"work_function_eV": {"r²SCAN+rVV10": 4.29, "PBEsol": 4.39, "RPBE": 4.06}, "top_layer's_d_band_centre_from_the_Fermi_level_eV": {"r²SCAN+rVV10": {"Ag": -4.38}}}, "free_atom": {"moment_muB": {"r²SCAN+rVV10": 1.0, "PBEsol": 1.0, "RPBE": 1.0}}, "run_times": ["r²SCAN+rVV10 relaxation of a bulk metal in the DFT code (1 atoms): 8 s on 8 vCPUs (AMD EPYC).", "r²SCAN+rVV10 relaxation of a clean slab (80 atoms): 456 s on 16 vCPUs (AMD EPYC).", "search for sites and paths on the learned potential PET-MAD-S v1.6.0 (81 atoms): 203 s on 8 vCPUs (AMD EPYC).", "r²SCAN+rVV10 single points that steer the search in the DFT code, 3 runs (81 atoms): 12 to 31 s each on one H100.", "search for sites and paths on the learned potential PET-MAD-S v1.6.0, corrected to the DFT points so far, 3 runs (81 atoms): 118 to 441 s each on 8 vCPUs (AMD EPYC, Intel Xeon).", "r²SCAN+rVV10 points that settle a minimum, and its search for lower states, in the DFT code, 2 runs (81 atoms): 49 to 54 s each on one H100.", "r²SCAN+rVV10 points that settle a saddle, and its search for lower states, in the DFT code, 2 runs (81 atoms): 42 to 49 s each on one H100.", "r²SCAN+rVV10 single point of a clean slab, with the search for lower states, in the DFT code (80 atoms): 440 s on 16 vCPUs (AMD EPYC).", "r²SCAN+rVV10 states of a free atom in the DFT code (1 atoms): 423 s on 8 vCPUs (Intel Xeon).", "r²SCAN+rVV10 single points for the adatom's vibrations in the DFT code, 2 runs (81 atoms): 23 to 30 s each on one H100.", "PBEsol relaxation of a bulk metal in the DFT code (1 atoms): 8 s on 8 vCPUs (AMD EPYC).", "PBEsol relaxation of a clean slab, 2 runs (80 atoms): 26 to 237 s each on 16 vCPUs (AMD EPYC).", "PBEsol single point of a clean slab, with the search for lower states, in the DFT code (80 atoms): 247 s on 16 vCPUs (AMD EPYC).", "PBEsol states of a free atom in the DFT code (1 atoms): 41 s on 8 vCPUs (AMD EPYC).", "PBEsol points that settle a minimum, and its search for lower states, in the DFT code (81 atoms): 25 s on one H100.", "PBEsol points that settle a saddle, and its search for lower states, in the DFT code, 2 runs (81 atoms): 36 to 41 s each on one H100.", "RPBE relaxation of a bulk metal in the DFT code (1 atoms): 8 s on 8 vCPUs (AMD EPYC).", "RPBE relaxation of a clean slab, 2 runs (80 atoms): 24 to 261 s each on 16 vCPUs (AMD EPYC).", "RPBE single point of a clean slab, with the search for lower states, in the DFT code (80 atoms): 280 s on 16 vCPUs (AMD EPYC).", "RPBE states of a free atom in the DFT code (1 atoms): 42 s on 8 vCPUs (AMD EPYC).", "RPBE points that settle a minimum, and its search for lower states, in the DFT code (81 atoms): 57 s on one H100.", "RPBE points that settle a saddle, and its search for lower states, in the DFT code, 2 runs (81 atoms): 44 to 54 s each on one H100."]}